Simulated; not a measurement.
{"formula": "Mg2NF", "space_group": "I4_1/amd", "property": "Raman spectrum", "method": {"name": "harmonic modes at Γ, from force constants, Born charges and Raman tensors by perturbation theory in r²SCAN, with Placzek's formula for a powder's areas at 532 nm and 300 K, off resonance", "program": "The DFT code, with our own scripts for the modes, their symmetries and their areas", "known_error": "In our tests on 40 insulators, half of 110 measured Raman lines were met within 1.4%, and nine in ten within 7%; the line of largest area was the one that is measured strongest in 8 of 10 crystals (whose spectra we took from memory), and no efficiency was set against a measured one."}, "notes": ["Strongest means of largest area. Widths aren't calculated, and a narrow line may stand taller.", "Only a few kinds of bond are examined in naming a mode's motion, so it may also stretch others.", "The remaining notes are on the crystal's structure and ground state.", "The gap in r²SCAN is typically 20 to 30% too narrow, by our tests."], "caution": "Some of these results are doubtful; see the notes after them.", "values": {"lines_allowed_by_symmetry": 8, "strongest_line_cm-1": 320, "strongest_line_percent_of_area": 51, "strongest_line_efficiency_1e-9_per_cm_per_sr": 110, "total_efficiency_1e-9_per_cm_per_sr": 220, "lines": [{"frequency_cm-1": 118, "symmetry": "B1g", "area_percent_of_strongest": 75, "kinetic_energy_and_motion": "F 94%"}, {"frequency_cm-1": 202, "symmetry": "Eg", "area_percent_of_strongest": 6, "kinetic_energy_and_motion": "Mg 72%, F 24%"}, {"frequency_cm-1": 297, "symmetry": "Eg", "area_percent_of_strongest": "<1", "kinetic_energy_and_motion": "F 65%, Mg 32%; stretches Mg–F"}, {"frequency_cm-1": 320, "symmetry": "A1g", "area_percent_of_strongest": 100, "kinetic_energy_and_motion": "Mg 100%"}, {"frequency_cm-1": 389, "symmetry": "B1g", "area_percent_of_strongest": "<1", "kinetic_energy_and_motion": "Mg 95%"}, {"frequency_cm-1": 400, "symmetry": "Eg", "area_percent_of_strongest": 4, "kinetic_energy_and_motion": "Mg 79%"}, {"frequency_cm-1": 559, "symmetry": "Eg", "area_percent_of_strongest": 8, "kinetic_energy_and_motion": "N 81%, Mg 17%; stretches Mg–N"}, {"frequency_cm-1": 582, "symmetry": "B1g", "area_percent_of_strongest": 1, "kinetic_energy_and_motion": "N 99%; stretches Mg–N"}], "optical_modes_by_where_symmetry_allows_them": {"Raman": "A1g + 3B1g + 4Eg", "infrared": "2A2u + 3Eu", "neither Raman nor infrared": "B2u"}, "mean_electronic_permittivity": 3.43}, "structure": {"origin_choice": 2, "cell": {"a": 4.173, "c": 10.054}, "sites": [["Mg", "8e", 0, 0.25, 0.0874], ["N", "4a", 0, 0.75, 0.125], ["F", "4b", 0, 0.25, 0.375]], "relaxed_in": "r²SCAN", "starting_structure": "a calculated one from the Materials Project"}, "ground_state": {"method": "r²SCAN", "program": "dft", "energy_above_hull_meV_per_atom": 4, "magnetic_order": "none"}, "notes_on_the_results": {"notes": ["The line at 118 cm⁻¹ is 75% as strong as the strongest, so the calculation's error could make them change places.", "In the vibration at 320 cm⁻¹, with the largest move of an atom taken as 0.1 Å, the first-order changes of length include +0.02 Å for Mg–F (2.12 Å long) and −0.10 to +0.02 Å for Mg–N (2.12 to 2.14 Å long).", "With a least direct gap of only 2.98 eV in r²SCAN, the Raman strengths are rough, and in our test a gap of 1.2 eV gave ZnO the wrong strongest line. They grow fast as a gap narrows, so any error in the gap shows in them, and a laser of 2.33 eV that is near the real gap, or above it, gives other strengths, by resonance.", "A separate calculation of its harmonic spectrum, by frozen waves, found no imaginary mode at its own wavevectors."]}, "run_times": {"this_property": ["r²SCAN DFPT Γ-point phonons, permittivity and Born charges with their ground state (8 atoms, 200 k-points, further k-points of its own for the field's response): 12 s on 16 vCPUs (AMD EPYC).", "r²SCAN DFPT Raman tensors and χ⁽²⁾ with their ground state (8 atoms, 6×6×6 k-mesh, 7×7×7 k-mesh for the density and further k-points of its own for the field's response): 21 s on 16 vCPUs (AMD EPYC).", "Together these used 8.8 vCPU-minutes."]}}